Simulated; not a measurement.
{"formula": "Hf6RuN", "space_group": "P-1", "property": "relaxed structure and formation energy", "method": {"name": "r²SCAN", "program": "dft", "known_error": "On alloys and other crystals with few anions or none in our tests, it missed measured formation enthalpies by 0.05 eV per atom and volumes by 1.5% on average. Its competing phases and elements may have used any of our builds. Put on one zero, their energies agreed within 0.13 meV per atom in nine of ten, but about one magnetic run in fifty ended in another state."}, "notes": ["A learned potential took the relaxation's first steps, and DFT finished it. No distortion of lower symmetry was looked for, except any that an order of spins or orbitals brings, so the crystal may be unstable against one.", "The values with spin–orbit coupling rest on a further run, with no atom moved. All the others leave it out.", "The hull is built from a list of measured and predicted phases of these elements, in the same method. Most of those were relaxed by a learned potential and then loosely by DFT, which in a few left the potential's cell as it was.", "In our tests the cohesive energies of 22 transition metals missed by 0.4 eV per atom on average, and a compound carries its elements' errors in proportion.", "The states at the Fermi level are averaged over about 0.1 eV.", "A label such as Hf1 counts that element's sites, in the structure's order.", "The formation energy is relative to hcp Hf, hcp Ru and N₂ molecules.", "Our list of phases has no other structure of this formula, so none was compared."], "structure": {"cell": {"a": 5.004, "b": 5.671, "c": 5.788, "alpha": 97.03, "beta": 113.79, "gamma": 91.38}, "sites": [["Hf", "2i", 0.1102, 0.6366, 0.2394], ["Hf", "2i", 0.2598, 0.1712, 0.5159], ["Hf", "2i", 0.4379, 0.7106, 0.8418], ["Ru", "1a", 0, 0, 0], ["N", "1h", 0.5, 0.5, 0.5]], "relaxed_in": "r²SCAN", "before_relaxation": {"source": "a calculated one from the Alexandria database", "space_group": "P-1", "cell": {"a": 5.02, "b": 5.691, "c": 5.81, "alpha": 97.23, "beta": 113.68, "gamma": 91.39}, "sites": [["Hf", "2i", 0.1091, 0.6356, 0.2409], ["Hf", "2i", 0.2616, 0.1709, 0.5153], ["Hf", "2i", 0.4383, 0.7106, 0.8427], ["Ru", "1a", 0, 0, 0], ["N", "1h", 0.5, 0.5, 0.5]]}}, "values": {"formation_energy_eV_per_atom": -0.654, "energy_above_hull_meV_per_atom": 94, "cohesive_energy_eV_per_atom": 6.81, "band_gap_eV": 0.0, "states_at_fermi_level_per_eV_per_atom": 0.45, "unenhanced_sommerfeld_coefficient_mJ_per_K2_per_mol_of_atoms": 1.06, "density_g_per_cm3": 13.25, "volume_Å3_per_atom": 18.59, "magnetic_order": "none", "formation_energy_with_spin_orbit_eV_per_atom": -0.656, "band_gap_with_spin_orbit_eV": 0.0, "states_at_fermi_level_with_spin_orbit_per_eV_per_atom": 0.45, "dimensions_of_bonding": 3, "is_polar": false, "nearest_neighbours_Å": {"Hf–N": 2.16, "Hf–Ru": 2.57}, "neighbours": {"Hf1": "1 N at 2.16 Å, 1 Ru at 2.57 Å and 10 Hf at 2.77 to 3.38 Å", "Hf2": "1 N at 2.23 Å, 1 Ru at 2.77 Å and 11 Hf at 2.91 to 3.40 Å", "Hf3": "1 N at 2.32 Å, 2 Ru at 2.96 and 3.12 Å and 12 Hf at 3.11 to 3.47 Å", "Ru": "8 Hf at 2.57 to 3.12 Å [cube]", "N": "6 Hf (2 at 2.16, 2 at 2.23 and 2 at 2.32 Å) [NHf₆ octahedron, angles 86 to 94°]"}, "lowest_mixture_of_other_formulas": [{"formula": "Hf6N", "space_group": "P-31c", "share_of_atoms": 0.583, "formation_energy_eV_per_atom": -0.611, "structure_is_from": "OQMD"}, {"formula": "HfRu", "space_group": "Pm-3m", "share_of_atoms": 0.25, "formation_energy_eV_per_atom": -0.864, "structure_is_from": "the Materials Project"}, {"formula": "Hf3N", "space_group": "P6_322", "share_of_atoms": 0.167, "formation_energy_eV_per_atom": -1.051, "structure_is_from": "Alexandria"}], "energy_above_that_mixture_meV_per_atom": 94}, "notes_on_the_results": {"notes": ["No lower state came from starting with parallel spins."]}, "run_times": {"relaxation_and_ground_state": ["The learned potential PET-MAD, first guess at the structure, which DFT may not use (8 atoms): 12 s on 4 vCPUs (Intel Xeon).", "r²SCAN single point, 2 runs (8 atoms): 23 s (210 k-points, light settings) and 33 s (64 k-points, spin-polarised) on 4 vCPUs (Intel Xeon).", "r²SCAN single point, 3 runs (8 atoms): from 20 s (210 k-points, spin-polarised, light settings) to 29 s (640 k-points) on 16 vCPUs (Intel Xeon), summing to 73 s.", "r²SCAN relaxation (8 atoms, 320 k-points, 6 steps): 32 s on 16 vCPUs (Intel Xeon).", "r²SCAN single point with band energies (8 atoms, 336 k-points, bands at 775 k-points): 59 s on 16 vCPUs (Intel Xeon).", "r²SCAN single point with density of states (8 atoms, 150 k-points, 1,200-point k-mesh for the density of states): 24 s on 16 vCPUs (Intel Xeon).", "r²SCAN+SOC single point with density of states (8 atoms, 150 k-points, 1,200-point k-mesh for the density of states): 2.0 min on 16 vCPUs (Intel Xeon).", "Together these used 86 vCPU-minutes."]}}